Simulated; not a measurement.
{"reaction": "Si(nBu)F3 → SiHF3 + C4H8", "what": "β-Hydride elimination from nBu in butyltrifluorosilane, in the gas", "ligands": {"nBu": "butyl"}, "about": "Each species is calculated as one uncharged molecule in vacuum, in its lowest form found, whatever its form in a real solid, liquid or vapour. Molecules are chosen to fill series, and some have never been made.", "series": ["β-Hydride elimination from X in SiF3X, in the gas", "β-Hydride elimination from nBu in Si(nBu)Z3, in the gas"], "method": {"program": "The DFT code, in Gaussian basis sets, with all electrons and scalar relativity (X2C).", "structures": "Shapes, conformers and spins were searched with the learned potential OrbMol-v2. The lowest few of each spin were then relaxed in PBE0-D3(BJ), which also gave the harmonic vibrations. That used x2c-TZVPPall on C and H, and the energies' basis on other atoms.", "energies": "Single points on those structures, each with a search for lower electronic states, in x2c-TZVPPall (quadruple zeta from K on) with added diffuse functions, and with no counterpoise correction. Open shells are unrestricted, and so is a singlet where that lowers it. Each species has the spin that is lowest in ωB97M-V, which is the main method. ωB97M(2) is a double hybrid.", "CCSD(T)": "On restricted Hartree–Fock orbitals, in x2c-TZVPPall, plus MP2's change on going to x2c-QZVPPall with added diffuse functions. Hf to Hg instead have cc-pwCVTZ-PP and cc-pwCVQZ-PP, with core potentials. The valence is correlated, with any shells just under it, and the rest is frozen. It isn't extrapolated to a complete basis.", "thermal_terms": "An ideal gas at 1 bar, of rigid rotors with PBE0-D3(BJ)'s unscaled harmonic vibrations. The entropy of modes under about 100 cm⁻¹ is damped by Grimme's formula. Only one conformer counts, so entropies and free energies of floppy molecules are rough. All the methods share these terms, and the spin–orbit shift.", "charges_and_bond_orders": "Intrinsic charges and spin populations come from the DFT code's own form of intrinsic atomic orbitals, and bond orders are Wiberg–Mayer indices in similar orbitals.", "spin_orbit_coupling": "Only degenerate radicals' first-order lowering is counted, from their PBE0 orbitals, or for a free atom from the DFT code's built-in PBE atom."}, "check_against_measurements": "This kind of step is unchecked, as the check had no such case. On 16 measured enthalpies of reductive elimination (of H2, CH4, SiH4 or a halogen, mostly from groups 13 and 14), ωB97M-V is off by a mean of 11 kJ/mol (3.7%), and passes the marks that were set beforehand.", "check_of_the_search": "Of 139 random reactions that were searched again, with 2.5 times the effort and other random starts, 0 of 263 species and 2 of 32 saddles came out over 4 kJ/mol lower. The largest fall in a barrier was 41 kJ/mol (13%). The reaction enthalpies moved by a mean of 0.1 kJ/mol (0.04%). That leaves out 1 whose repeat hadn't ended.", "products_less_reactants": {"enthalpy_at_298_K_kJ_per_mol": {"ωB97M-V": 137.0, "PBE0-D3(BJ)": 147.6, "r²SCAN-D4": 139.9, "ωB97M(2)": 135.7, "CCSD(T)": 129.8}, "agreement": "The 5 values agree on its sign. They span 18 kJ/mol, or 13% of ωB97M-V's.", "its_parts_kJ_per_mol": {"ωB97M-V electronic energy": 151.2, "spin–orbit shift": 0.0, "PBE0-D3(BJ) zero-point energy": -14.8, "heating to 298 K": 0.5}, "PBE0-D3(BJ)_entropy_at_298_K_J_per_mol_K": 162, "ωB97M-V_Gibbs_energy_at_1_bar_kJ_per_mol": {"298 K": 89, "500 K": 53, "700 K": 18}, "D3(BJ)_dispersion's_part_of_PBE0's_value_kJ_per_mol": 8.7}, "barrier": {"path": "One step, in the reactant's spin, in which a hydrogen moves from the ligand's β carbon to the centre, through a four-membered ring. No other mechanism was searched, and one may be faster.", "search": "It's the lowest found in 24 tries with the learned potential OrbMol-v2, refined in PBE0-D3(BJ). Only the potential's own saddle, which lies close by, was followed downhill to both sides.", "check_against_measurements": "This reaction counts as unchecked, as the check had too few cases like it. A check on 9 measured activation energies (of β-hydride elimination from alkyls of B, Al and Ga, and of the decay of SiH4, Si2H6 and GeH4) missed its marks, as only 5 gave a saddle in PBE0. With ωB97M-V added for such saddles, 9 of the same cases give one, and ωB97M-V is off by a mean of 10 kJ/mol (6.3%), and most on Si2H6, whose saddle lies under its products. Its changes between like molecules are 83% off, and too few are clear for a verdict.", "from_the_separate_reactants_to_the_saddle_without_tunnelling": {"enthalpy_at_298_K_kJ_per_mol": {"ωB97M-V": 324.0, "PBE0-D3(BJ)": 318.7, "r²SCAN-D4": 308.1, "ωB97M(2)": 333.1, "CCSD(T)": 337.7}, "agreement": "The 5 values agree on its sign. They span 30 kJ/mol, or 9% of ωB97M-V's.", "its_parts_kJ_per_mol": {"ωB97M-V electronic energy": 337.3, "spin–orbit shift": 0.0, "PBE0-D3(BJ) zero-point energy": -12.0, "heating to 298 K": -1.3}, "PBE0-D3(BJ)_entropy_at_298_K_J_per_mol_K": -5, "ωB97M-V_Gibbs_energy_at_1_bar_kJ_per_mol": {"298 K": 326, "500 K": 326, "700 K": 327}, "D3(BJ)_dispersion's_part_of_PBE0's_value_kJ_per_mol": -3.6}, "saddle_in_PBE0-D3(BJ)": {"imaginary_wavenumber_cm⁻¹": 503, "breaking": [{"bond": "C–H", "length_Å": 1.873, "order": 0.13}, {"bond": "Si–C", "length_Å": 2.083, "order": 0.41}], "forming": [{"bond": "Si–H", "length_Å": 1.557, "order": 0.58}], "moving_hydrogen's_intrinsic_charge_e": -0.23, "centre's_intrinsic_charge_e": 1.78, "atoms_Å": "Si 0.000 0.000 0.000; C -0.290 2.973 2.520; C 0.833 2.703 1.537; C 1.283 1.291 1.432; C 1.912 0.763 0.317; H -0.443 4.046 2.633; H -0.062 2.561 3.505; H -1.222 2.528 2.173; H 0.601 3.090 0.543; H 1.745 3.229 1.859; H 1.317 0.727 2.360; H -0.466 0.627 1.347; H 2.529 -0.122 0.412; H 2.080 1.392 -0.549; F -0.311 -1.443 0.636; F 0.590 -0.616 -1.385; F -1.012 1.003 -0.749"}}, "rates": {"method": "Transition-state theory for this one path, with no tunnelling or recrossing. It's capped where the step or its reverse would outrun the collisions of hard spheres 5 Å across. It's the forward rate alone, in the high-pressure limit, so a small molecule at a reactor's pressure can be far slower, and a surface far faster. The rates aren't checked against measurements, and an error of 10 kJ/mol changes one 8-fold at 300 °C. The methods share their entropies, whose error can be tenfold too, and isn't in the spread.", "200 °C": {"log10_of_the_rate_per_s": {"ωB97M-V": -23.0, "PBE0-D3(BJ)": -22.4, "r²SCAN-D4": -21.3, "ωB97M(2)": -24.0, "CCSD(T)": -24.5}, "spread_across_methods_in_powers_of_ten": 3.3, "in_ωB97M-V": {"set_by": "the saddle", "ΔH_kJ_per_mol": 324, "log10_of_the_prefactor_of_exp(−ΔH/RT)_per_s": 12.7}}, "300 °C": {"log10_of_the_rate_per_s": {"ωB97M-V": -16.7, "PBE0-D3(BJ)": -16.2, "r²SCAN-D4": -15.2, "ωB97M(2)": -17.5, "CCSD(T)": -17.9}, "spread_across_methods_in_powers_of_ten": 2.7, "in_ωB97M-V": {"set_by": "the saddle", "ΔH_kJ_per_mol": 324, "log10_of_the_prefactor_of_exp(−ΔH/RT)_per_s": 12.8}}, "400 °C": {"log10_of_the_rate_per_s": {"ωB97M-V": -12.2, "PBE0-D3(BJ)": -11.8, "r²SCAN-D4": -11.0, "ωB97M(2)": -12.9, "CCSD(T)": -13.3}, "spread_across_methods_in_powers_of_ten": 2.3, "in_ωB97M-V": {"set_by": "the saddle", "ΔH_kJ_per_mol": 323, "log10_of_the_prefactor_of_exp(−ΔH/RT)_per_s": 12.9}}}, "species": [{"species": "Si(nBu)F3", "name": "butyltrifluorosilane", "formula": "C4H9F3Si", "spin": "singlet", "starts_relaxed": {"by the learned potential": 32, "by DFT, until clearly higher": 3}, "in_PBE0-D3(BJ)": {"bonds_to_the_centre": [{"ligand": "nBu", "count": 1, "distances_Å": {"Si–C": 1.832}, "bond_order": 0.85, "relaxed_force_constant_N_per_m": 324, "ligand's_intrinsic_charge_e": -0.28}, {"ligand": "F", "count": 3, "distances_Å": {"Si–F": 1.581}, "bond_order": 0.68, "relaxed_force_constant_N_per_m": 562, "ligand's_intrinsic_charge_e": -0.55}], "angles_degrees": {"C–Si–F": [112], "F–Si–F": [107]}, "centre's_charge_e": {"intrinsic": 1.94, "Bader": 3.2}, "dipole_moment_D": 2.78, "highest_filled_level_eV": -9.17, "orbital_gap_eV": 8.87, "zero_point_energy_kJ_per_mol": 347.2, "entropy_at_298_K_J_per_mol_K": 409, "strongest_harmonic_infrared_bands_[cm⁻¹,km/mol]": [[425, 77], [893, 189], [963, 350], [3047, 62], [3116, 47]], "atoms_Å": "Si 0.000 0.000 0.000; C -2.127 4.416 2.148; C -1.127 3.884 1.136; C -1.086 2.364 1.096; C -0.078 1.829 0.077; H -2.140 5.507 2.160; H -1.884 4.076 3.157; H -3.139 4.074 1.919; H -1.372 4.261 0.138; H -0.126 4.263 1.367; H -0.841 1.985 2.093; H -2.085 1.983 0.864; H 0.927 2.201 0.303; H -0.318 2.199 -0.926; F 0.410 -0.629 1.391; F 1.052 -0.506 -1.065; F -1.395 -0.632 -0.391"}}, {"species": "SiHF3", "name": "trifluorosilane", "formula": "HF3Si", "spin": "singlet", "starts_relaxed": {"by the learned potential": 16, "by DFT, until clearly higher": 3}, "in_PBE0-D3(BJ)": {"bonds_to_the_centre": [{"ligand": "H", "count": 1, "distances_Å": {"Si–H": 1.46}, "bond_order": 0.88, "relaxed_force_constant_N_per_m": 318, "ligand's_intrinsic_charge_e": -0.18}, {"ligand": "F", "count": 3, "distances_Å": {"Si–F": 1.573}, "bond_order": 0.69, "relaxed_force_constant_N_per_m": 591, "ligand's_intrinsic_charge_e": -0.55}], "angles_degrees": {"F–Si–F": [108], "F–Si–H": [111]}, "centre's_charge_e": {"intrinsic": 1.83, "Bader": 3.2}, "dipole_moment_D": 1.34, "highest_filled_level_eV": -11.26, "orbital_gap_eV": 11.25, "zero_point_energy_kJ_per_mol": 47.0, "entropy_at_298_K_J_per_mol_K": 278, "strongest_harmonic_infrared_bands_[cm⁻¹,km/mol]": [[414, 66], [828, 40], [849, 79], [992, 492], [2356, 57]], "atoms_Å": "Si 0.000 0.000 0.000; H 1.068 -0.788 -0.609; F 0.428 1.508 0.130; F -0.339 -0.542 1.437; F -1.306 -0.068 -0.873"}}, {"species": "C4H8", "name": "1-butene", "formula": "C4H8", "smiles": "C=CCC", "spin": "singlet"}], "run_times": ["search over shapes, conformers and spins, with the learned potential OrbMol-v2, 3 runs (5 to 17 atoms): 10 to 39 s each on 4 vCPUs (AMD EPYC).", "PBE0-D3(BJ) relaxations and vibrations, in the DFT code (17 atoms): 115 s on 8 vCPUs (AMD EPYC).", "single points in four functionals, with PBE0's charges and bond orders, in the DFT code, 2 runs (17 atoms): 69 to 93 s each on 8 vCPUs (AMD EPYC).", "PBE0-D3(BJ) relaxations and vibrations, in the DFT code, 2 runs (5 to 12 atoms): 36 to 38 s each on 4 vCPUs (AMD EPYC).", "single points in four functionals, with PBE0's charges and bond orders, in the DFT code, 2 runs (5 to 12 atoms): 15 to 33 s each on 4 vCPUs (AMD EPYC).", "CCSD(T) in a triple-zeta basis, and MP2 in a quadruple-zeta one, in the DFT code, 2 runs (17 atoms): 275 to 281 s each on 16 vCPUs (AMD EPYC, Intel Xeon).", "CCSD(T) in a triple-zeta basis, and MP2 in a quadruple-zeta one, in the DFT code (5 atoms): 9 s on 4 vCPUs (AMD EPYC).", "CCSD(T) in a triple-zeta basis, and MP2 in a quadruple-zeta one, in the DFT code (12 atoms): 26 s on 8 vCPUs (AMD EPYC).", "search for the saddle point, with the learned potential OrbMol-v2 (17 atoms): 270 s on 4 vCPUs (AMD EPYC).", "PBE0-D3(BJ) saddle search and vibrations, in the DFT code (17 atoms): 125 s on 8 vCPUs (AMD EPYC)."]}